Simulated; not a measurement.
{"formula": "Sr3Ag4Au4", "space_group": "Immm", "property": "optical response and colour of a metal", "method": {"name": "r²SCAN", "program": "dft", "known_error": "In our tests on 21 metals, its reflectance near 633 nm missed the measured one by 4 percentage points in the median, but by 19 to 28 in copper, TiN and AuAl₂, and in an earlier test by 38 in VN."}, "notes": ["The spectrum is that of independent particles, without local fields or spin–orbit coupling. The free electrons' damping isn't calculated, but taken as 0.1 eV. The transitions between bands are smeared by 0.1 eV, and their lifetimes, which would smooth peaks and dips, are left out.", "A reflectance is a flat surface's at normal incidence, and the colour is that of its mirror reflection in daylight. They and ε are means over polarisations. The film is free-standing and has that mean ε, and the sunlight is AM1.5G. The sphere is far smaller than the wavelength, and a value for a range is a mean over photon energy.", "r²SCAN puts the filled d bands of Ag and Au too high, so any transitions from them begin too low, in a true metal by some tenths of an eV.", "The lowest plasmon is taken as the first energy at which ε₁ rises through zero with an ε₂ under 2, or under 5 if that zero is sharp. The strongest peak of energy loss can lie far higher."], "structure": {"cell": {"a": 4.035, "b": 4.528, "c": 29.549}, "sites": [["Sr", "2a", 0, 0, 0], ["Sr", "4j", 0.5, 0, 0.3542], ["Ag", "4i", 0, 0, 0.2544], ["Ag", "4j", 0.5, 0, 0.0969], ["Au", "4i", 0, 0, 0.4534], ["Au", "4j", 0.5, 0, 0.1883]], "relaxed_in": "r²SCAN", "starting_structure": "a calculated one from the Alexandria database"}, "values": {"unscreened_plasma_energy_of_free_electrons_eV": 4.35, "least_unscreened_plasma_energy_over_polarisations_eV": 3.36, "polarisation_of_plasmon_and_onset": "along c", "lowest_plasmon_eV": 7.78, "interband_onset_eV": null, "reflectance_percent": {"450 nm": 48, "550 nm": 55, "633 nm": 58, "650 nm": 59}, "permittivity_at_633_nm": {"ε1": -7.1, "ε2": 9.3}, "interband_ε2": {"0.5 eV": 60, "0.75 eV": 39, "1 eV": 26, "1.25 eV": 17, "1.5 eV": 13, "2 eV": 8.7, "3 eV": 5.6, "5 eV": 4.3}, "plasmonic_quality_−ε1/ε2_at_633_nm": 0.76, "colour_CIELAB": {"L*": 79, "a*": 0, "b*": 7, "C*": 7}, "sunlight_absorbed_by_an_opaque_piece_percent": 38, "daylight_through_a_10_nm_film_percent": 44, "width_of_hyperbolic_range_eV": 0.0, "absorption_of_a_small_sphere_in_water_um2_per_um3": {"400 to 700 nm": 32, "700 to 1350 nm": 7.8}, "mean_interband_ε2_from_800_to_2500_nm": 29}, "ground_state": {"method": "r²SCAN", "program": "dft", "energy_above_hull_meV_per_atom": 40, "magnetic_order": "none"}, "notes_on_the_results": {"notes": ["The free electrons' plasma energy is 4.35 eV (3.4 along a, 4.5 along b and 5.0 along c). The plasmon is given for light polarised along c, where the crystal conducts best. That polarisation's ε₁ first rises through zero at 4.14 eV, but with an ε₂ of 4.2 that is too damped to count as a plasmon. With such a loss a zero counts only if its width is under a fifth of its energy, and this one's width is 3.95 eV. The lowest zero that is sharp, or has little loss, is the plasmon at 7.78 eV. By axis, the lowest plasmons are: none under 8 eV (a zero at 2.07 eV is too damped) along a, 7.87 eV (a zero at 3.77 eV is too damped) along b and 7.78 eV (a zero at 4.14 eV is too damped) along c.", "For light polarised along c, the ε₂ of the transitions between bands is already over 1 at 0.3 eV, the lowest energy that is looked at, so no onset is given. A clear window, in which it stays under 1 just above the plasmon, is looked for only where the plasmon lies under 5 eV.", "At 633 nm, by axis, ε is −0.57 + 7.3i along a, −6.2 + 12i along b and −14 + 8.9i along c. Depending on the polarisation, it reflects 39% along a, 58% along b and 78% along c, a contrast of 39 points.", "Between 0.5 and 5 eV, a small sphere of it in water absorbs with its most prominent peak at 3.20 eV, where its cross-section for each volume is 65 μm² per μm³ and ε is −2.8 + 3.7i for the polarisation that absorbs most. By 5 eV that cross-section has risen further, to 82. The sphere's plasmon needs ε₁ near −3.5 and a small ε₂.", "From 3.45 eV to 5.88 eV, ε₁ is negative for one polarisation and positive for another, and that is the widest of several such stretches. But to count as hyperbolic it has to be larger in size than ε₂ in both, and no such range is 0.05 eV wide. Within that stretch it comes nearest at 3.76 eV, where ε is 1.0 + 5.1i along a, −0.01 + 4.8i along b and −0.69 + 4.2i along c."]}, "run_times": {"this_property": ["r²SCAN single point with independent-particle optics (11 atoms, 256 k-points, 128-point k-mesh for the optics, 183 bands, k·p interpolation between the k-points): 3.9 min on 4 vCPUs (AMD EPYC)."]}}